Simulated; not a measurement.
{"formula": "Mg2TaVO6", "space_group": "R3", "property": "piezoelectric response", "method": {"name": "r²SCAN+U (U = 1 eV on V), from the Berry phases and stresses of strained cells, the Born charges and the vibrations at Γ, at 0 K, with those charges from Berry phases, and with the electronic permittivity in HSE06, in its magnetic order and averaged over that order's domains", "program": "dft", "known_error": "In our tests of r²SCAN on three crystals like wurtzite, d₃₃ was 2 to 20% from the measured one, and a soft crystal's coefficients, or those whose electrons' and atoms' parts largely cancel, can be much further off; none of those tests was on a magnet."}, "notes": ["Perturbation theory here doesn't take r²SCAN with spin, so the electronic permittivity, on which k² and g rest in part, is HSE06's. In our tests HSE06's electronic permittivity was 5% below the measured one in MnO, and 7 to 25% below PBEsol+U's in four oxides.", "The coefficients are the independent ones of one structural domain, in Voigt's notation, with x along a and y in the plane of a and b. e is for a held strain, and d for a free crystal. Both change sign in the inverted crystal.", "The values leave out spin–orbit coupling.", "The remaining notes are on the crystal's structure and ground state.", "In our tests on oxides, the gap in r²SCAN with a U missed measured ones by 0.5 eV on average, and was about as often too wide as too narrow.", "r²SCAN+U can choose the wrong magnetic order, or give one to a crystal that really has none."], "values": {"largest_longitudinal_e_C_per_m2": 0.71, "largest_longitudinal_d_pC_per_N": 3.8, "largest_shear_d_pC_per_N": 7.2, "size_of_hydrostatic_d_pC_per_N": 0.5, "largest_longitudinal_g_mV_m_per_N": 19.9, "largest_thickness_coupling_k2_percent": 0.9, "largest_shear_thickness_coupling_k2_percent": 1.8, "largest_clamped_film_e31f_C_per_m2": 0.82, "largest_harvesting_figure_GPa": 3.5, "e_C_per_m2": {"e11": 0.38, "e14": 0.17, "e15": -0.4, "e22": 0.03, "e31": -0.28, "e33": 0.71}, "d_pC_per_N": {"d11": 2.1, "d14": 1.9, "d15": -5.7, "d22": -0.2, "d31": -1.5, "d33": 3.4}, "elastic_constants_GPa": {"C11": 328, "C12": 138, "C13": 117, "C33": 307, "C44": 75.6, "C14": 8.4, "C15": 7.0}}, "structure": {"cell": {"a": 5.14, "c": 13.871}, "sites": [["Mg", "3a", 0, 0, 0], ["Mg", "3a", 0, 0, 0.4962], ["Ta", "3a", 0, 0, 0.207], ["V", "3a", 0, 0, 0.7078], ["O", "9b", 0.0398, 0.3482, 0.2744], ["O", "9b", 0.0426, 0.6855, 0.776]], "relaxed_in": "r²SCAN+U (U = 1 eV on V)", "starting_structure": "a calculated one from the Alexandria database"}, "ground_state": {"method": "r²SCAN+U", "program": "dft", "energy_above_hull_meV_per_atom": 32, "magnetic_order": "antiferromagnetic"}, "notes_on_the_results": {"notes": ["The longitudinal e is largest in size along c, at +0.71 C/m². Of that, +0.38 comes from the electrons with the atoms held, and +0.33 from the atoms' shifts, to which the vibration at 303 cm⁻¹ (70% Mg, 18% O and 12% V, by kinetic energy) gives +0.41.", "A plate's most nearly longitudinal thickness vibration has a coupling k² of up to 0.9%, with the plate's normal along c. Along it, the static permittivity with the cell held is 19.7, and the stiffness against stretching is 307 GPa. A shear thickness vibration's k² is up to 1.8%, with the normal along (x, y, z) = (0.14, 0.55, 0.83). Its motion is along (x, y, z) = (0.54, 0.68, −0.49), with an e of 0.55 C/m² in size and a stiffness at zero field of 92.9 GPa. The static permittivity along that normal is 20.3.", "In a film that its substrate holds in the plane, the transverse coefficient e₃₁,f, which is the charge on its faces for a stretch in the plane, is up to 0.82 C/m² in size, with the film's normal along (x, y, z) = (0.64, 0.64, 0.42). With that normal, e₃₁,f is +0.82 C/m² for a stretch along (x, y, z) = (−0.59, 0.06, 0.81), against +0.28 for one across that. Of the +0.82, +0.18 comes from the electrons with the atoms held, and +0.64 from the atoms' shifts, to which the vibration at 206 cm⁻¹ (38% Ta, 35% O and 17% V, by kinetic energy) gives +0.32. The harvesting figure e₃₁,f²/ε is up to 3.5 GPa, with the normal along (x, y, z) = (0.64, 0.64, 0.42), where the film's relative permittivity is 21.4.", "In size, the largest longitudinal d is 3.8 pC/N, along (x, y, z) = (−0.92, 0.00, 0.39). The largest voltage coefficient g of a plate with electrodes on its faces, which is d over the free crystal's permittivity, both along its normal, is 19.9 mV m/N, along (x, y, z) = (−0.92, 0.00, 0.40). The largest shear coefficient of any cut is 7.2 pC/N in size, with the field along (x, y, z) = (−0.04, 1.00, 0.03), and the shear in a plane that contains the field. The hydrostatic coefficient, which is the polarisation that an equal pressure on all sides gives, is 0.5 pC/N in size. For a field along the polar axis, in whichever sense gives the larger result, the least of the three principal strain coefficients is −1.5 pC/N.", "For comparison, the crystal was relaxed again and calculated wholly in PBEsol, with a U of 2.4 eV on V. Its volume there is 0.1% smaller. Its gap on the k-mesh is then 1.52 eV. That gives a largest longitudinal e of 0.87 C/m² and d of 6.8 pC/N. That relaxation, and any run in PBEsol with phonons or Berry phases, count in this record's times, but not in its values."]}, "run_times": {"this_property": ["r²SCAN+U finite-difference Γ-point phonons with their ground state (20 atoms, 80 k-points, spin-polarised): 15 min on 16 vCPUs (AMD EPYC).", "r²SCAN+U single point with Berry-phase polarisation, 74 runs (20 atoms, spin-polarised): from 25 s to 57 s (both of those: 144 k-points) on 16 vCPUs (AMD EPYC), summing to 53 min.", "HSE06 single point (20 atoms, 24 k-points, spin-polarised): 7.2 min on 16 vCPUs (AMD EPYC).", "HSE06 DFPT permittivity and Born charges with their ground state (20 atoms, 24 k-points, further k-points of its own for the field's response, spin-polarised): 5.6 min on 32 vCPUs (AMD EPYC).", "PBEsol+U single point, 4 runs (20 atoms, spin-polarised): from 12 s (24 k-points, light settings) to 26 s (60 k-points) on 4 vCPUs (AMD EPYC), summing to 77 s.", "PBEsol+U single point (20 atoms, 192 k-points, spin-polarised): 25 s on 16 vCPUs (AMD EPYC).", "PBEsol+U search for the lowest filling of the orbitals, 2 runs (20 atoms, 18 k-points, spin-polarised, light settings): 10 to 66 s each on 4 vCPUs (AMD EPYC).", "PBEsol+U relaxation (20 atoms, 60 k-points, spin-polarised, 6 steps): 18 s on 16 vCPUs (AMD EPYC).", "PBEsol+U single point with band energies, 2 runs (20 atoms, 192 k-points, spin-polarised): 25 s (bands at 22 k-points) and 35 s (bands at 132 k-points) on 16 vCPUs (AMD EPYC).", "PBEsol+U DFPT Γ-point phonons, permittivity and Born charges with their ground state (20 atoms, 80 k-points, further k-points of its own for the field's response, spin-polarised): 3.5 min on 16 vCPUs (AMD EPYC).", "PBEsol+U single point with Berry-phase polarisation, 13 runs (20 atoms, 168 k-points, spin-polarised): 22 to 31 s each on 16 vCPUs (AMD EPYC), summing to 5.6 min.", "Together these used 26 vCPU-hours."]}}